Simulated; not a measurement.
{"formula": "ZrCo", "space_group": "Pm-3m", "property": "relaxed structure and ground state", "method": {"name": "revPBE+D3", "program": "dft", "in_general": "The crystal is relaxed with density functional theory in a plane-wave PAW code, using revPBE+D3, with spin. That is revPBE, a GGA functional, with the D3(BJ) correction for dispersion forces. DFT starts from a learned potential's guess (PET-MAD or PET-OMat) where that lies near the starting structure, and from the starting structure too where the guess goes far. A few collinear magnetic orders are tried wherever a moment survives, and the relaxation keeps the starting symmetry unless such an order lowers it. All this is at 0 K, for perfectly ordered crystals, without zero-point energy, spin–orbit coupling or a Hubbard U."}, "structure": {"cell": {"a": 3.143}, "sites": [["Zr", "1a", 0, 0, 0], ["Co", "1b", 0.5, 0.5, 0.5]], "relaxed_in": "revPBE+D3", "starting_structure": "a measured one from the Crystallography Open Database", "before_relaxation": {"space_group": "Pm-3m", "cell": {"a": 3.194}, "sites": [["Zr", "1a", 0, 0, 0], ["Co", "1b", 0.5, 0.5, 0.5]]}}, "values": {"volume_Å3_per_atom": 15.52, "density_g_per_cm3": 8.03, "formation_energy_eV_per_atom": -0.328, "band_gap_eV": 0.0, "magnetic_order": "antiferromagnetic", "net_spin_moment_μB_per_formula_unit": 0.0, "largest_atomic_spin_moment_μB": 0.97}, "measured": ["Measured at an unlisted temperature: a = 3.194 Å (Vestnik Moskovskogo Universiteta, Khimiya 23, 35, 1968; COD 1524036). The relaxed volume is 4.7% smaller."], "notes_on_the_results": {"notes": ["Relaxed ZrCo: space group Pm-3m, 2 atoms in the primitive cell, 15.52 Å³ per atom, 8.03 g/cm³", "Neighbours: Zr has 8 Co at 2.72 Å and 6 Zr at 3.14 Å. Co has 8 Zr at 2.72 Å and 6 Co at 3.14 Å.", "Formation energy: −0.328 eV per atom, from hcp Zr (space group P6_3/mmc) and ferromagnetic hcp Co (space group P6_3/mmc).", "Magnetism: undecided, since the lowest states are too close to rank with confidence. One has a net moment of 0.9 μB per formula unit, and the results here are for another, which is antiferromagnetic, with no net moment. Spins are opposed in 1/6 of the Co–Co pairs at 3.14 Å and in 1/3 at 4.44 Å. The spins form (100) layers 3.1 Å apart, two up and two down. The moments within atomic spheres, whose radii are about 0.4 of each atom's shortest bond and so grow with it, are Zr ±0.06 and 0.00; Co ±0.97 μB.", "This is the lowest state found from seven collinear starts. On the structure relaxed from parallel spins, rougher runs with fewer k-points give the states these energies in meV per Co, by the share of Co–Co pairs that are opposed: parallel, 0; this order (1/6 at 3.14 Å), +5.0; all at 3.14 Å (0.7 μB on Co), +12.9; half at 3.14 Å (0.7 μB on Co), +15.6. With each relaxed and with the full k-points, this state lies 3.7 meV per Co below parallel spins. The list leaves out further states, from +18.8 up.", "This order strains the crystal by up to 1.9%, which is averaged out in the structure above.", "Band gap (revPBE+D3): none, so it is a metal. The density of states at the Fermi level, averaged over about 0.1 eV, is 0.67 per eV per atom."]}, "run_times": {"this_calculation": ["The learned potential PET-OMat, first guess at the structure, which DFT may not use (2 atoms): 5 s on 4 vCPUs (AMD EPYC).", "revPBE+D3 single point, 10 runs: from 2 s (2 atoms, 256 k-points, spin-polarised) to 36 s (8 atoms, 512 k-points, spin-polarised, light settings) on 4 vCPUs, summing to 87 s.", "revPBE+D3 single point (8 atoms, 1,728 k-points, spin-polarised): 21 s on 16 vCPUs (Intel Xeon).", "revPBE+D3 relaxation, 5 runs (spin-polarised): from 12 s (4 atoms, 9×9×9 k-mesh, 4 steps) to 52 s (8 atoms, 288 k-points, 5 steps) on 4 vCPUs (AMD EPYC), summing to 2.1 min.", "revPBE+D3 relaxation (8 atoms, 1,728 k-points, spin-polarised, 4 steps): 26 s on 16 vCPUs (AMD EPYC).", "revPBE+D3 single point with band energies (8 atoms, 1,728 k-points, bands at 198 k-points, spin-polarised): 17 s on 16 vCPUs (AMD EPYC).", "s-dftd3, D3 dispersion energies at several volumes (2 atoms): 1 s on 4 vCPUs (AMD EPYC).", "Together these used 32 vCPU-minutes."]}}